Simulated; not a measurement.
{"material": "amorphous SiO₂/largely crystalline HfO₂ with an oxide layer of 50% La and 50% Tm", "family": "dipole layers between amorphous silica and largely crystalline hafnia", "design": {"dopant": "La", "codopant": "Tm", "share": 50}, "added_cations_1e14_per_cm2": {"La": 3.63, "Tm": 3.63}, "method": "Learned potentials made this structure. NEP89 quenched the two films, and PET-MAD relaxed them, and then, with every mass set to 25 u, melted the middle of the stack at 5000 K, held it at 3200 K for 4.5 ps, cooled it to 1400 K in 9 ps and then to 100 K, and relaxed it. r²SCAN in our DFT code at 500 eV (PAW, Γ point, dipole correction) then relaxed it for up to 12 steps, towards 0.12 eV/Å. Atoms tagged 0 stayed where the potentials put them, and those tagged 2 moved as one body. The undoped stacks' and crystalline oxides' values were calculated beforehand in our DFT code, with the same PAW files. A threshold shift is the vacuum step of a blank, which is the same stack with a layer of HfO₂, less this stack's. The learned potential is poor for open 4f shells, so it melted Lu in place of Tm, and only the DFT relaxation tells the two apart. There Tm is trivalent, with its 4f electrons held in the core, so their levels are left out of the gap.", "check_against_measurements": "This method missed its check: for six elements, differences between mean shifts were 0.32 V off, where 0.25 was allowed and predicting no change gives 0.44. That supports a large change's direction, and not its size. The other quantities are unchecked. No measured shift was compared for Tm.", "limits": "There is no silicon channel, gate metal or fixed charge, and the layer was put at the interface by hand. The potentials have no explicit long-range electrostatics. PET-MAD's energies favour large dipoles more than r²SCAN's do, so it probably exaggerates differences between layers. The slab's free faces can set its gap. The melt's height is fixed by an assumed volume for each oxide, which the added thickness mostly repeats.", "note": "This is one small glass. Its step scatters from glass to glass by 0.6 to 1.2 V, depending on the layer, so only the mean of many is a prediction. A state's shares are as our DFT code divides it among the atoms, and another division would give other shares.", "caution": "Some of these results are doubtful; see the notes after them.", "zero_of_the_shifts": "The blank only adds HfO₂ to HfO₂, which should shift nothing, yet its vacuum step lies 0.26 ± 0.05 V from that of the stack with no layer, for an unknown cause. So the zero of these shifts is unsure by about that much, and those from the blank were mostly more negative than the measured ones.", "threshold_shift_of_all_cells_V": {"mean": -0.441, "standard_error": 0.075, "cells": 128, "mean_from_the_stack_with_no_layer": -0.177}, "r2SCAN": {"vacuum_step_hafnia_less_silica_eV": -1.215, "slab_gap_eV": 4.129, "highest_filled_state_shares": {"O": 0.94, "Si": 0.02, "Hf": 0.01, "La": 0.02, "Tm": 0.01}, "lowest_empty_state_shares": {"O": 0.44, "Si": 0.0, "Hf": 0.5, "La": 0.02, "Tm": 0.03}, "threshold_shift_V": -0.465, "largest_force_left_eV_per_angstrom": 0.609, "dopants": {"La": {"effective_coordination_number": 4.99, "oxygen_bond_angstrom": 2.453, "share_of_its_oxygens_on_Si": 0.65, "share_of_its_oxygens_on_Hf": 0.55}, "Tm": {"effective_coordination_number": 4.99, "oxygen_bond_angstrom": 2.185, "share_of_its_oxygens_on_Si": 0.57, "share_of_its_oxygens_on_Hf": 0.52}}, "Si_O_Si_bridges": 37, "oxygens_on_one_Si": 22, "O_O_bonds": 0}, "structure_from_the_learned_potentials": {"cell_angstrom": [10.5, 10.5, 29.0], "elements": "O O Si O O Si O Si Si O O O Si O O O O O O O O O O Si O O O O O Si Si O Si Si O O O O Si O O O O Si Si O Si Si Si O O Si Si O Si O O O Si O O O Si O Si O O Si O O O Si O O Hf O O O Hf O Hf O O O O O O Hf O O Hf O O O O O Hf O Hf O Hf O Hf O Hf Hf O Hf Hf Hf O Hf O O Hf O O Hf O Hf O Hf O O O O O O O O Hf Hf O Hf O O O O Hf O Hf O O O La O O O Tm O La Tm O Tm O O O O Tm O O O La La", "tags": "10111001000001111011110001100110010111100010001010000010110100100001101012122121121112211211112112221122221222212121212211221221111211122221121211111111111111111111", "positions_angstrom": [[6.659, 2.929, 15.324], [4.267, 9.809, 8.636], [2.08, 2.572, 10.377], [1.7, 0.334, 12.784], [2.688, 1.077, 9.931], [1.011, 0.326, 6.589], [6.202, 9.382, 6.715], [7.886, 0.161, 11.785], [4.406, 6.244, 7.057], [1.91, 1.123, 5.487], [3.037, 5.492, 7.448], [6.726, 3.792, 5.028], [10.164, 8.204, 6.476], [1.139, 6.756, 9.914], [6.654, 5.743, 15.541], [10.479, 1.856, 14.063], [8.438, 3.592, 11.513], [7.624, 4.59, 7.446], [2.802, 5.502, 18.281], [6.678, 10.206, 12.848], [0.765, 2.292, 11.319], [3.288, 3.014, 11.352], [8.337, 10.475, 7.706], [10.288, 6.881, 9.017], [7.386, 8.302, 8.754], [1.858, 3.687, 9.199], [8.233, 9.373, 10.899], [5.408, 3.419, 7.309], [9.9, 5.67, 8.011], [9.948, 0.715, 15.151], [5.193, 3.274, 14.671], [10.489, 1.35, 7.294], [3.357, 1.663, 6.014], [2.082, 7.569, 11.001], [8.288, 2.269, 6.374], [1.379, 7.981, 12.398], [3.379, 6.671, 11.333], [9.396, 0.626, 12.196], [7.777, 7.947, 10.271], [9.252, 4.658, 5.524], [2.946, 2.609, 7.295], [0.332, 9.541, 5.863], [2.43, 9.015, 10.246], [2.288, 4.052, 7.623], [7.985, 3.82, 6.056], [8.599, 2.178, 9.01], [7.768, 2.765, 10.33], [4.647, 9.438, 7.095], [2.759, 10.137, 9.156], [0.233, 6.815, 5.841], [1.908, 10.267, 7.813], [6.268, 4.406, 8.299], [8.918, 1.454, 7.612], [4.84, 5.424, 5.692], [0.365, 1.262, 12.55], [10.433, 8.205, 8.09], [1.808, 6.995, 15.063], [6.528, 3.698, 9.714], [7.622, 9.087, 7.369], [9.087, 6.987, 10.118], [4.16, 0.255, 6.242], [5.475, 5.844, 8.266], [7.291, 7.223, 15.284], [4.175, 7.852, 6.848], [10.364, 5.351, 6.479], [8.543, 8.26, 6.316], [1.026, 4.237, 6.622], [1.25, 5.459, 14.75], [4.5, 4.042, 15.998], [4.233, 2.712, 5.098], [7.116, 1.378, 10.986], [5.255, 3.833, 5.713], [5.346, 4.254, 13.393], [6.78, 0.812, 23.912], [7.236, 2.743, 19.849], [6.783, 4.312, 23.922], [1.529, 0.81, 23.913], [0.389, 0.822, 20.268], [2.825, 9.552, 23.544], [0.345, 7.819, 20.317], [9.492, 0.697, 18.632], [9.55, 2.56, 22.153], [7.988, 0.759, 20.04], [7.919, 7.717, 19.503], [9.114, 2.662, 18.898], [9.222, 7.812, 23.965], [6.828, 6.058, 21.96], [6.734, 4.365, 16.964], [0.772, 4.274, 20.265], [6.825, 9.562, 21.955], [2.86, 3.786, 17.203], [3.434, 1.718, 16.872], [0.591, 10.008, 15.093], [2.999, 9.244, 16.052], [6.829, 2.568, 21.958], [2.686, 0.486, 19.132], [1.503, 6.159, 19.695], [1.577, 6.056, 21.96], [2.827, 2.556, 23.546], [6.781, 7.813, 23.914], [4.544, 1.269, 18.58], [6.196, 2.509, 18.117], [8.076, 9.558, 23.539], [4.297, 9.554, 22.153], [0.163, 0.81, 22.439], [8.078, 2.558, 23.543], [5.539, 7.868, 20.275], [8.077, 6.059, 23.545], [2.826, 6.054, 23.548], [0.162, 7.809, 22.439], [3.97, 7.806, 23.97], [1.602, 9.418, 19.888], [3.975, 4.304, 23.972], [5.501, 0.881, 20.321], [5.411, 7.806, 22.442], [2.712, 7.918, 19.265], [4.3, 6.056, 22.16], [6.613, 6.144, 19.769], [1.529, 7.806, 23.915], [0.166, 4.309, 22.443], [8.178, 9.823, 18.028], [6.797, 9.546, 19.648], [9.222, 0.806, 23.964], [9.548, 9.56, 22.147], [1.226, 4.565, 16.195], [3.97, 0.801, 23.966], [1.58, 2.566, 21.959], [0.002, 6.044, 18.345], [5.426, 9.948, 18.067], [1.114, 2.84, 18.028], [2.029, 8.794, 14.108], [5.416, 4.308, 22.447], [5.912, 4.276, 20.398], [1.732, 2.472, 19.891], [3.487, 3.02, 19.175], [4.302, 2.558, 22.159], [1.575, 9.557, 21.956], [9.225, 4.307, 23.966], [5.411, 0.806, 22.44], [7.886, 4.721, 18.769], [9.955, 4.183, 17.765], [1.532, 4.309, 23.921], [5.687, 5.943, 18.006], [9.55, 6.059, 22.156], [4.017, 0.732, 12.3], [8.424, 0.301, 14.981], [3.913, 9.148, 13.314], [6.546, 7.394, 11.112], [3.646, 4.846, 12.3], [7.598, 7.078, 13.688], [8.298, 4.63, 13.632], [9.402, 7.933, 18.034], [0.433, 9.622, 18.231], [1.831, 0.282, 16.822], [4.632, 1.791, 14.238], [2.35, 4.734, 13.819], [8.506, 7.496, 16.268], [10.277, 5.397, 14.119], [5.918, 8.184, 12.921], [8.688, 4.178, 16.325], [6.076, 8.357, 15.324], [10.176, 1.217, 16.694], [6.346, 0.255, 15.539], [4.086, 7.6, 17.358]]}, "structure_after_r2SCAN": {"cell_angstrom": [10.5, 10.5, 29.0], "elements": "O O Si O O Si O Si Si O O O Si O O O O O O O O O O Si O O O O O Si Si O Si Si O O O O Si O O O O Si Si O Si Si Si O O Si Si O Si O O O Si O O O Si O Si O O Si O O O Si O O Hf O O O Hf O Hf O O O O O O Hf O O Hf O O O O O Hf O Hf O Hf O Hf O Hf Hf O Hf Hf Hf O Hf O O Hf O O Hf O Hf O Hf O O O O O O O O Hf Hf O Hf O O O O Hf O Hf O O O La O O O Tm O La Tm O Tm O O O O Tm O O O La La", "tags": "10111001000001111011110001100110010111100010001010000010110100100001101012122121121112211211112112221122221222212121212211221221111211122221121211111111111111111111", "positions_angstrom": [[7.131, 3.168, 14.981], [4.267, 9.809, 8.636], [2.239, 2.647, 10.312], [1.928, 0.357, 12.554], [2.848, 1.17, 9.832], [1.011, 0.326, 6.589], [6.202, 9.382, 6.715], [8.022, 0.216, 11.748], [4.406, 6.244, 7.057], [1.91, 1.123, 5.487], [3.037, 5.492, 7.448], [6.726, 3.792, 5.028], [10.164, 8.204, 6.476], [1.126, 6.752, 9.909], [7.294, 5.938, 15.086], [10.673, 1.893, 13.769], [8.617, 3.656, 11.378], [7.624, 4.59, 7.446], [3.379, 5.748, 17.859], [6.902, 10.458, 12.923], [0.905, 2.325, 11.172], [3.493, 3.136, 11.204], [8.337, 10.475, 7.706], [10.288, 6.881, 9.017], [7.386, 8.302, 8.754], [1.899, 3.763, 9.184], [7.916, 9.28, 11.023], [5.408, 3.419, 7.309], [9.9, 5.67, 8.011], [10.288, 0.824, 14.972], [5.709, 3.6, 14.291], [10.489, 1.35, 7.294], [3.357, 1.663, 6.014], [2.161, 7.612, 10.869], [8.288, 2.269, 6.374], [1.627, 7.971, 12.348], [3.553, 6.839, 10.921], [9.607, 0.516, 11.908], [7.721, 7.841, 10.245], [9.252, 4.658, 5.524], [2.946, 2.609, 7.295], [0.332, 9.541, 5.863], [2.275, 9.1, 10.157], [2.288, 4.052, 7.623], [7.985, 3.82, 6.056], [8.599, 2.178, 9.01], [7.834, 2.824, 10.304], [4.647, 9.438, 7.095], [2.771, 10.193, 9.139], [0.233, 6.815, 5.841], [1.908, 10.267, 7.813], [6.268, 4.406, 8.299], [8.918, 1.454, 7.612], [4.84, 5.424, 5.692], [0.56, 1.226, 12.324], [10.433, 8.205, 8.09], [2.453, 7.224, 14.907], [6.524, 3.712, 9.729], [7.622, 9.087, 7.369], [9.093, 7.0, 10.126], [4.16, 0.255, 6.242], [5.475, 5.844, 8.266], [7.789, 7.496, 14.996], [4.175, 7.852, 6.848], [10.364, 5.351, 6.479], [8.543, 8.26, 6.316], [1.026, 4.237, 6.622], [1.893, 5.723, 14.399], [5.051, 4.422, 15.605], [4.233, 2.712, 5.098], [7.208, 1.425, 10.964], [5.255, 3.833, 5.713], [5.912, 4.532, 12.998], [7.45, 1.134, 23.52], [7.897, 3.131, 19.465], [7.453, 4.633, 23.53], [2.199, 1.131, 23.521], [1.04, 1.131, 19.914], [3.494, 9.874, 23.152], [0.986, 8.122, 19.913], [10.105, 1.022, 18.355], [10.22, 2.881, 21.761], [8.579, 1.139, 19.692], [8.542, 7.995, 19.177], [9.786, 3.014, 18.562], [9.892, 8.133, 23.573], [7.498, 6.38, 21.569], [7.321, 4.645, 16.603], [1.422, 4.575, 19.863], [7.495, 9.883, 21.563], [3.491, 4.02, 16.828], [4.14, 1.989, 16.498], [0.964, 10.164, 14.932], [3.492, 9.619, 15.662], [7.499, 2.89, 21.567], [3.316, 0.794, 18.751], [2.11, 6.45, 19.272], [2.247, 6.377, 21.569], [3.497, 2.877, 23.155], [7.451, 8.134, 23.522], [5.174, 1.581, 18.263], [6.817, 2.83, 17.77], [8.746, 9.88, 23.147], [4.967, 9.876, 21.761], [0.833, 1.131, 22.047], [8.747, 2.879, 23.151], [6.16, 8.208, 19.904], [8.747, 6.38, 23.154], [3.496, 6.375, 23.156], [0.832, 8.13, 22.048], [4.64, 8.127, 23.579], [2.28, 9.691, 19.485], [4.645, 4.626, 23.581], [6.1, 1.136, 19.967], [6.081, 8.128, 22.051], [3.32, 8.184, 18.792], [4.969, 6.378, 21.768], [7.182, 6.482, 19.341], [2.199, 8.127, 23.524], [0.836, 4.631, 22.051], [8.844, 10.097, 17.788], [7.412, 9.861, 19.282], [9.892, 1.128, 23.572], [10.218, 9.881, 21.756], [1.837, 4.737, 15.79], [4.64, 1.122, 23.574], [2.249, 2.887, 21.568], [0.626, 6.304, 17.916], [6.103, 10.343, 17.669], [1.757, 3.022, 17.616], [2.396, 9.052, 13.841], [6.086, 4.63, 22.055], [6.52, 4.609, 20.009], [2.358, 2.775, 19.512], [4.105, 3.335, 18.802], [4.972, 2.88, 21.768], [2.245, 9.878, 21.565], [9.895, 4.628, 23.575], [6.081, 1.128, 22.049], [8.468, 5.03, 18.379], [10.607, 4.432, 17.3], [2.202, 4.63, 23.529], [6.287, 6.264, 17.561], [10.22, 6.38, 21.765], [4.42, 1.0, 12.072], [8.786, 0.347, 14.884], [4.236, 9.372, 12.978], [6.555, 7.156, 11.069], [4.232, 5.076, 11.789], [8.145, 7.524, 13.41], [8.845, 4.999, 13.327], [10.025, 8.235, 17.715], [1.068, 9.958, 17.888], [2.368, 0.676, 16.497], [5.012, 2.169, 13.884], [3.047, 5.123, 13.448], [8.939, 7.762, 16.046], [10.913, 5.664, 13.794], [6.235, 8.371, 12.773], [9.266, 4.403, 15.938], [6.419, 8.447, 15.079], [10.638, 1.532, 16.394], [6.659, 0.58, 15.322], [4.463, 7.697, 16.691]]}, "notes_on_the_results": {"known_limit": "Where our DFT code holds a lanthanide's 4f shell in the core, it uses pslibrary's PAW files with an added f projector. That projector was set by agreement with VASP, so a repeat in VASP isn't wholly independent. "}, "run_times": ["melt and quench of 2 cells with the learned potential PET-MAD, 64 runs (164 atoms): 2,121 to 5,505 s each on 4 vCPUs (AMD EPYC, Intel Xeon).", "r²SCAN relaxation in our DFT code, 128 runs (164 atoms): 119 to 1,366 s each on 16 vCPUs (AMD EPYC, Intel Xeon).", "HSE06 single point in our DFT code, 4 runs (164 atoms): 464 to 1,400 s each on 16 vCPUs (AMD EPYC, Intel Xeon)."]}